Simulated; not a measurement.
{"formula": "SrCo4Ga8", "space_group": "I4/mmm", "property": "orbital make-up of the electronic states", "method": {"name": "r²SCAN, with Löwdin's projections of the states", "program": "our DFT code", "known_error": "In our tests on 61 crystals, our DFT code and VASP agreed within 0.05 eV on a centre and 1 point on a share nine times in ten, but another choice of orbitals often changes a share by 10 to 60% of itself, and typically moves a centre by 0.1 eV, or by 0.3 for an early metal's d and 0.7 for a metal's p."}, "notes": ["Our DFT code projects the states on free atoms' orbitals, made orthogonal by Löwdin's method, and our own script averages over energy, so counts and shares are approximate.", "A shell's centre is the mean energy of the middle 80% of its filled states, over all its element's atoms, and its marks are the means around their 10% and 90% points. Its count includes its share of the bonds, so a formally empty shell has one too.", "Energies are from the Fermi level, and states are counted down to −12 eV, or −17 for Ga 4s and Ga 4p. A shell may have gaps between its marks, so its centre is a mean and needn't be a level. Weight in a distant band can pull a mark far out, and the centre too.", "Densities of states are of both spins, and are converged to about 5%, except beside narrow peaks and in dips. Those at the Fermi level are averaged over about 0.1 eV, so beside a steep edge they take in its tail.", "The rest of the states lies in shells that aren't named, such as most elements' outer s, or in no orbital, as between the atoms. Most metals' empty p shells aren't projected on, so their neighbours' counts and shares take in part of that weight.", "The empty d shell of Sr is projected on for the shares, and not for the counts.", "The d shell of Sr is wide enough to take in part of the neighbours' states, so its weight at the Fermi level can be too high.", "The remaining notes are on the crystal's structure and ground state.", "r²SCAN puts the magnetic metals Cr, Fe and Co too low in energy beside many of their compounds, so one that has been made can seem unstable, most of all where that element is among its competing phases.", "r²SCAN can give a metal moments that are too large, or that the real one lacks, and can choose the wrong order."], "caution": "The crystal's structure or ground state is in some doubt; see the notes after the results.", "values": {"filled_shells": {"Co 3d": {"electrons_per_atom": 7.8, "centre_eV": -2.45, "lower_mark_eV": -4.2, "upper_mark_eV": -0.9}, "Ga 4s": {"electrons_per_atom": 1.1, "centre_eV": -6.91, "lower_mark_eV": -10.7, "upper_mark_eV": -2.5}, "Ga 4p": {"electrons_per_atom": 2.3, "centre_eV": -4.16, "lower_mark_eV": -9.1, "upper_mark_eV": -1.0}}, "states_at_the_fermi_level_per_eV_per_atom": 0.41, "mean_states_per_eV_per_atom_in_ranges_from_the_fermi_level": {"−1.5 to 0 eV": 0.56, "−0.3 to 0 eV": 0.39, "0 to 0.3 eV": 0.44, "0 to 1.5 eV": 0.47}, "shares_at_the_fermi_level_percent": {"Co 3d": 59, "Ga 4p": 25, "Ga 4s": 7, "Sr 4d": 5, "the rest": 4}, "states_at_the_fermi_level_per_eV_per_atom_of_its_element": {"Sr 4d": 0.26, "Co 3d": 0.79, "Ga 4s": 0.05, "Ga 4p": 0.17}}, "structure": {"cell": {"a": 8.776, "c": 5.046}, "sites": [["Sr", "2a", 0, 0, 0], ["Co", "8f", 0.25, 0.25, 0.25], ["Ga", "8i", 0.3447, 0, 0], ["Ga", "8j", 0.2648, 0.5, 0]], "relaxed_in": "r²SCAN", "starting_structure": "a calculated one from the Alexandria database"}, "ground_state": {"method": "r²SCAN", "program": "our DFT code", "energy_above_hull_meV_per_atom": 96, "magnetic_order": "ferromagnetic", "kind_of_order_is_decided_in_this_method": false}, "notes_on_the_results": {"notes": ["Within 1.5 eV of the Fermi level the density of states, per eV and atom and averaged over about 0.1 eV, is highest (0.89) at −1.05 eV. Within 1.5 eV of the Fermi level it is lowest (0.29) at −0.35 eV.", "The remaining notes are on the crystal's structure and ground state.", "The magnetic order is undecided, since the lowest states are too close to rank with confidence."]}, "run_times": {"this_property": ["Our DFT code, r²SCAN single point with density of states, 2 runs (13 atoms, 8×8×8 k-mesh, 15×15×15 k-mesh for the density of states, spin-polarised): 58 s to 2.7 min each on 16 vCPUs.", "Of these, the runs added for the analysis of the shells (methods run: r²SCAN) used 15 vCPU-minutes.", "Of these, the runs added for the analysis of the Fermi level (methods run: r²SCAN) used 44 vCPU-minutes.", "A calculation may also rest on runs that weren't added for it."]}}